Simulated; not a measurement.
{"formula": "Mn5GeSi2", "space_group": "Amm2", "property": "relaxed structure and formation energy", "method": {"name": "r²SCAN", "program": "dft", "known_error": "On magnetic metals in our tests, it missed measured formation enthalpies by 0.08 eV per atom and volumes by 2% on average. Its competing phases and elements may have used one too. Put on one zero, their energies agreed within 0.13 meV per atom in nine of ten, but about one magnetic run in fifty ended in another state."}, "notes": ["A learned potential took the relaxation's first steps, and DFT finished it. No distortion of lower symmetry was looked for, except any that an order of spins or orbitals brings, so the crystal may be unstable against one.", "The hull is built from a list of measured and predicted phases of these elements, in the same method. Most of those were relaxed by a learned potential and then loosely by DFT, which in a few left the potential's cell as it was.", "In our tests the cohesive energies of 22 transition metals missed by 0.4 eV per atom on average, and a compound carries its elements' errors in proportion.", "The states at the Fermi level are averaged over about 0.1 eV.", "A label such as Mn1 counts that element's sites, in the structure's order.", "Our list of phases has no other structure of this formula, so none was compared.", "The relaxed crystal is itself among the listed phases, one from the Materials Project.", "r²SCAN can give a metal moments that are too large, or that the real one lacks, and can choose the wrong order.", "r²SCAN's large moments on Mn made several metals' volumes over 5% too large in our tests."], "values": {"formation_energy_eV_per_atom": -0.308, "energy_above_hull_meV_per_atom": 9, "cohesive_energy_eV_per_atom": 3.98, "band_gap_eV": 0.0, "states_at_fermi_level_per_eV_per_atom": 0.33, "unenhanced_sommerfeld_coefficient_mJ_per_K2_per_mol_of_atoms": 0.79, "density_g_per_cm3": 6.41, "volume_Å3_per_atom": 13.06, "magnetic_order": "ferromagnetic", "kind_of_order_is_decided_in_this_method": true, "net_moment_μB_per_formula_unit": 14.34, "dimensions_of_bonding": 3, "is_polar": true, "nearest_neighbours_Å": {"Mn–Mn": 2.41, "Mn–Si": 2.42, "Mn–Ge": 2.45}, "neighbours": {"Mn1": "2 Ge at 2.45 Å, 3 Si (1 at 2.47 and 2 at 2.66 Å) and 10 Mn (4 at 2.96, 4 at 2.98 and 2 at 2.99 Å)", "Mn2": "5 Si (2 at 2.44, 1 at 2.50 and 2 at 2.68 Å) and 10 Mn (4 at 2.94, 4 at 2.96 and 2 at 2.97 Å)", "Mn3": "3 Si (1 at 2.42 and 2 at 2.68 Å), 2 Ge at 2.48 and 2.54 Å and 10 Mn at 2.88 to 3.05 Å", "Mn4": "3 Si (1 at 2.43, 1 at 2.44 and 1 at 2.54 Å), 2 Ge at 2.68 Å and 10 Mn at 2.94 to 2.99 Å", "Mn5": "8 Mn (2 at 2.41 to 2.47 and 6 at 2.94 to 3.05 Å), 4 Si (2 at 2.45, 1 at 2.47 and 1 at 2.48 Å) and 2 Ge at 2.49 and 2.50 Å", "Ge": "9 Mn at 2.45 to 2.68 Å and 2 Si at 2.83 Å", "Si1 and Si2": "9 Mn at 2.42 to 2.68 Å and 2 Si at 2.82 Å", "Si3": "9 Mn at 2.43 to 2.68 Å and 2 Ge at 2.83 Å"}, "shortest_distances_of_other_pairs_Å": {"Ge–Ge": 3.73}, "lowest_mixture_of_other_formulas": [{"formula": "Mn5Si3", "space_group": "P6_3/mcm", "share_of_atoms": 0.667, "formation_energy_eV_per_atom": -0.378, "structure_is_from": "the Materials Project"}, {"formula": "Mn5Ge3", "space_group": "P6_3/mcm", "share_of_atoms": 0.333, "formation_energy_eV_per_atom": -0.193, "structure_is_from": "the Materials Project"}], "energy_above_that_mixture_meV_per_atom": 9}, "structure": {"cell": {"a": 4.881, "b": 12.17, "c": 7.033}, "sites": [["Mn", "2a", 0, 0, 0.0072], ["Mn", "2b", 0.5, 0, 0.5], ["Mn", "4d", 0, 0.1183, 0.3792], ["Mn", "4e", 0.5, 0.1208, 0.1332], ["Mn", "8f", 0.253, 0.1649, 0.7528], ["Ge", "4d", 0, 0.1992, 0.0558], ["Si", "2a", 0, 0, 0.6557], ["Si", "2b", 0.5, 0, 0.8557], ["Si", "4e", 0.5, 0.1988, 0.4518]], "relaxed_in": "r²SCAN", "before_relaxation": {"source": "a calculated one from the Materials Project", "space_group": "Amm2", "cell": {"a": 4.854, "b": 12.072, "c": 6.973}, "sites": [["Mn", "2a", 0, 0, 0], ["Mn", "2b", 0.5, 0, 0.4998], ["Mn", "4d", 0, 0.1196, 0.3783], ["Mn", "4e", 0.5, 0.1221, 0.128], ["Mn", "8f", 0.2537, 0.1645, 0.7496], ["Ge", "4d", 0, 0.198, 0.0542], ["Si", "2a", 0, 0, 0.6502], ["Si", "2b", 0.5, 0, 0.855], ["Si", "4e", 0.5, 0.1973, 0.4475]]}}, "notes_on_the_results": {"notes": ["The formation energy is relative to antiferromagnetic δ-Mn (lower in r²SCAN than its usual form), diamond Ge and diamond Si."]}, "run_times": {"relaxation_and_ground_state": ["r²SCAN single point, 32 runs (spin-polarised): from 27 s (16 atoms, 48 k-points) to 3.3 min (32 atoms, 126 k-points, light settings) on 4 vCPUs, summing to 48 min.", "r²SCAN single point, 9 runs (spin-polarised): from 15 s (16 atoms, 192 k-points, light settings) to 67 s (32 atoms, 126 k-points, light settings) on 16 vCPUs, summing to 4.7 min.", "r²SCAN single point (32 atoms, 126 k-points, spin-polarised, light settings): 4 s on one H100 GPU.", "r²SCAN relaxation, 3 runs (spin-polarised, 6 steps): from 37 s (16 atoms, 192 k-points) to 94 s (32 atoms, 108 k-points) on 16 vCPUs (AMD EPYC), summing to 3.5 min.", "r²SCAN single point (16 atoms, 252 k-points, spin-polarised, light settings): 7.7 min on 16 vCPUs (AMD EPYC).", "r²SCAN single point with band energies (16 atoms, 420 k-points, bands at 168 k-points, spin-polarised): 70 s on 16 vCPUs (AMD EPYC).", "Together these used 7.8 vCPU-hours and 4 s of an H100."]}}